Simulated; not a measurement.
{"formula": "C16H24N6O6S2", "space_group": "P-1", "property": "spin–orbit splittings at the band edges", "method": {"name": "r²SCAN with spin–orbit coupling", "program": "dft", "known_error": "In our tests on 11 semiconductors with no atom heavier than tellurium, r²SCAN's split-off energies were typically 5% under the measured ones (in Carrier and Wei, arXiv:cond-mat/0403409), while its gaps are usually too narrow, and its spin splittings have had only one test against measurement (Sakano et al., arXiv:1205.3005)."}, "notes": ["The bands, and so the gap, were made self-consistent with spin–orbit coupling, with no atom moved.", "The crystal has an inversion, which with time reversal keeps every level twofold, so no band's spins are split.", "Coordinates of k are in the reciprocal axes of the conventional cell.", "The remaining notes are on the crystal's structure and ground state.", "In a crystal of molecules, the gap in r²SCAN+rVV10 was typically 35 to 45% narrower than by G₀W₀ in our tests."], "values": {"r²SCAN_gap_without_the_coupling_eV": 4.25, "r²SCAN_gap_with_the_coupling_eV": 4.25, "valence_top_at": "zone-boundary point k = (0.5, 0, −0.5)", "conduction_bottom_at": "zone-boundary point k = (−0.5, 0.5, 0.5)", "valence_spin_splitting_meV": 0, "valence_spin_splitting_coefficient_α_eV_Å": 0, "conduction_spin_splitting_meV": 0, "conduction_spin_splitting_coefficient_α_eV_Å": 0}, "structure": {"cell": {"a": 6.706, "b": 7.653, "c": 10.489, "alpha": 99.16, "beta": 99.96, "gamma": 106.99}, "sites": [["C", "2i", 0.0349, 0.2604, 0.4466], ["C", "2i", 0.0138, 0.5866, 0.4692], ["C", "2i", 0.0731, 0.9934, 0.748], ["C", "2i", 0.1278, 0.9853, 0.2821], ["C", "2i", 0.1183, 0.8569, 0.6656], ["C", "2i", 0.2346, 0.2358, 0.4755], ["C", "2i", 0.2817, 0.0986, 0.3942], ["C", "2i", 0.4492, 0.3762, 0.1276], ["H", "2i", 0.091, 0.4548, 0.63], ["H", "2i", 0.1311, 0.2257, 0.0838], ["H", "2i", 0.193, 0.0809, 0.8358], ["H", "2i", 0.1786, 0.6372, 0.4572], ["H", "2i", 0.1921, 0.459, 0.1518], ["H", "2i", 0.2757, 0.8422, 0.689], ["H", "2i", 0.2529, 0.4278, 0.8385], ["H", "2i", 0.3544, 0.3239, 0.5633], ["H", "2i", 0.3428, 0.7547, 0.9299], ["H", "2i", 0.4364, 0.0789, 0.417], ["H", "2i", 0.3993, 0.0988, 0.0637], ["H", "2i", 0.4617, 0.3422, 0.8101], ["O", "2i", 0.0317, 0.6353, 0.1577], ["O", "2i", 0.1713, 0.8809, 0.0443], ["O", "2i", 0.4078, 0.8301, 0.229], ["N", "2i", 0.2456, 0.3485, 0.1326], ["N", "2i", 0.4085, 0.4523, 0.8332], ["N", "2i", 0.5094, 0.2297, 0.0864], ["S", "2i", 0.1895, 0.8203, 0.1716]], "relaxed_in": "r²SCAN+rVV10", "starting_structure": "a measured one from the Crystallography Open Database"}, "ground_state": {"method": "r²SCAN+rVV10", "program": "dft", "energy_above_hull_meV_per_atom": 132, "magnetic_order": "none"}, "notes_on_the_results": {"notes": ["Without the coupling, neither edge is a threefold level that lies clear of the other bands, so no split-off energy is given."]}, "run_times": {"this_property": ["r²SCAN single point, 2 runs (54 atoms): 8 s (24 k-points) and 22 s (96 k-points) on 16 vCPUs (AMD EPYC).", "r²SCAN single point with band energies, 3 runs (54 atoms, 24 k-points): from 10 s (bands at 15 k-points) to 27 s (bands at 93 k-points) on 16 vCPUs (AMD EPYC), summing to 51 s.", "r²SCAN+SOC single point with band energies (54 atoms, 24 k-points, with a search for the band edges over many further k-points): 26 s on 16 vCPUs (AMD EPYC).", "Together these used 29 vCPU-minutes."]}}